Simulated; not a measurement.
{"formula": "RbHo2Cu3S5", "space_group": "Cmcm", "property": "Bader charges", "method": {"name": "r²SCAN, with Bader's analysis of the density", "program": "our DFT code", "known_error": "In our tests on ten compounds of lanthanides with 4f in the core, our DFT code's charge on the lanthanide was 0.03 to 0.08 e higher than VASP's, and no other element's differed by more."}, "notes": ["Sites are numbered by element in the order of the structure's list, and are given only where an element's atoms differ by 0.05 e or more.", "A Bader charge is not an oxidation state: in a salt it's usually smaller, and in an alloy it also counts how the atoms share the space.", "Our own script averages the atoms' charges, and gives any maximum of the density on a bond between two like atoms of a non-metal or metalloid to those atoms.", "The remaining notes are on the crystal's structure and ground state.", "Ho is calculated as trivalent, with its 4f electrons held in the core, so their moment and levels are left out. Its PAW file is pslibrary's, regenerated with an added f projector that was set by agreement with VASP.", "r²SCAN puts Cu's and Ag's filled d levels too high, so such a compound's gap is typically 0.6 to 1.1 eV too narrow, and can close."], "structure": {"cell": {"a": 3.922, "b": 13.843, "c": 16.447}, "sites": [["Rb", "4c", 0, 0.0653, 0.25], ["Ho", "8f", 0, 0.1928, 0.5932], ["Cu", "4c", 0, 0.3459, 0.25], ["Cu", "8f", 0, 0.4174, 0.5368], ["S", "4c", 0, 0.7624, 0.25], ["S", "8f", 0, 0.167, 0.0688], ["S", "8f", 0, 0.4382, 0.1136]], "relaxed_in": "r²SCAN", "starting_structure": "a measured one from the Crystallography Open Database"}, "values": {"mean_charges_e": {"Rb": 0.82, "Ho": 1.92, "Cu": 0.46, "S": -1.2}, "charges_of_unlike_sites_e": {"S1": -1.17, "S2": -1.24, "S3": -1.19}, "mean_basin_volumes_Å3": {"Rb": 25.2, "Ho": 14.6, "Cu": 13.9, "S": 25.5}}, "ground_state": {"method": "r²SCAN", "program": "our DFT code", "energy_above_hull_meV_per_atom": 0, "magnetic_order_without_4f_moments": "none"}, "run_times": {"this_property": ["Our DFT code, r²SCAN single point with Bader charges (22 atoms, 96 k-points): 24 s on 16 vCPUs (AMD EPYC)."]}}